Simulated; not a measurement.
{"material": "amorphous SiO₂/largely crystalline HfO₂ with an oxide layer of 50% C and 50% Sr", "family": "dipole layers between amorphous silica and largely crystalline hafnia", "design": {"dopant": "C", "codopant": "Sr", "share": 50}, "added_cations_1e14_per_cm2": {"C": 3.63, "Sr": 3.63}, "method": "Learned potentials made this structure. NEP89 quenched the two films, and PET-MAD relaxed them, and then, with every mass set to 25 u, melted the middle of the stack at 5000 K, held it at 3200 K for 4.5 ps, cooled it to 1400 K in 9 ps and then to 100 K, and relaxed it. r²SCAN at 500 eV (PAW, Γ point, dipole correction) then relaxed it for up to 12 steps, towards 0.12 eV/Å. Atoms tagged 0 stayed where the potentials put them, and those tagged 2 moved as one body. The undoped stacks' and crystalline oxides' values were calculated beforehand in the DFT code, with the same PAW files. A threshold shift is the vacuum step of a blank, which is the same stack with a layer of HfO₂, less this stack's. In trials with C alone, no chain of bonds joined the silica to the hafnia in 12 of 16 cells. The shift of such a cell is that of two separate faces with the oxide between them, and not of a bonded gate stack. About half of the carbon was free CO₂.", "check_against_measurements": "This method missed its check: for six elements, differences between mean shifts were 0.32 V off, where 0.25 was allowed and predicting no change gives 0.44. That supports a large change's direction, and not its size. The other quantities are unchecked. No measured shift was compared for C. Measured with Sr alone, in other stacks: the most negative of five caps of unknown dose (Kirsch et al., Applied Physics Letters, 2008), whose shifts were 0.25 to 0.6 V in size (Sivasubramani et al., VLSI Symposium 2007).", "limits": "There is no silicon channel, gate metal or fixed charge, and the layer was put at the interface by hand. The potentials have no explicit long-range electrostatics. PET-MAD's energies favour large dipoles more than r²SCAN's do, so it probably exaggerates differences between layers. The slab's free faces can set its gap. The melt's height is fixed by an assumed volume for each oxide, which the added thickness mostly repeats.", "note": "This is one small glass. Its step scatters from glass to glass by 0.6 to 1.2 V, depending on the layer, so only the mean of many is a prediction. A state's shares are as the DFT code divides it among the atoms, and another division would give other shares.", "zero_of_the_shifts": "The blank only adds HfO₂ to HfO₂, which should shift nothing, yet its vacuum step lies 0.26 ± 0.05 V from that of the stack with no layer, for an unknown cause. So the zero of these shifts is unsure by about that much, and those from the blank were mostly more negative than the measured ones.", "threshold_shift_of_all_cells_V": {"mean": -0.908, "standard_error": 0.102, "cells": 125, "mean_from_the_stack_with_no_layer": -0.639}, "r2SCAN": {"vacuum_step_hafnia_less_silica_eV": -0.456, "slab_gap_eV": 4.001, "highest_filled_state_shares": {"O": 0.92, "Si": 0.0, "Hf": 0.05, "Sr": 0.02, "C": 0.0}, "lowest_empty_state_shares": {"O": 0.61, "Si": 0.07, "Hf": 0.15, "Sr": 0.05, "C": 0.11}, "threshold_shift_V": -1.234, "largest_force_left_eV_per_angstrom": 1.467, "dopants": {"C": {"effective_coordination_number": 2.47, "oxygen_bond_angstrom": 1.223, "share_of_its_oxygens_on_Si": 0.0, "share_of_its_oxygens_on_Hf": 0.3}, "Sr": {"effective_coordination_number": 5.68, "oxygen_bond_angstrom": 2.532, "share_of_its_oxygens_on_Si": 0.11, "share_of_its_oxygens_on_Hf": 0.56}}, "Si_O_Si_bridges": 47, "oxygens_on_one_Si": 2, "O_O_bonds": 0}, "structure_from_the_learned_potentials": {"cell_angstrom": [10.5, 10.5, 30.0], "elements": "O O O O O O O O O Si O O Si Si O Si Si Si O O O O O O O Si O O O O O Si O O O O O O O O O O Si Si Si O Si O O O Si O O O Si Si O O Si Si Si O Si O Si Si O O Si O Si Si O Hf O O O O O O O Hf Hf O O O Hf Hf O Hf O O O Hf Hf O Hf O O O Hf O O O O O O Hf O O O O Hf O O Hf O Hf Hf O O O O Hf O Hf O O O O O Hf O Hf Hf O Hf Hf O Hf O Hf O O Sr O O O C Sr C O Sr Sr O C O O O C O O O O", "tags": "10010001001010111010110111011000110111100011001000000010111011111011000022212112122111212112221111111212121121222111112212211211122222122122212211111111111111111111", "positions_angstrom": [[2.402, 2.661, 10.37], [7.977, 2.748, 7.045], [0.426, 9.484, 7.628], [2.592, 9.924, 12.533], [2.584, 2.646, 5.918], [4.185, 0.449, 6.379], [9.515, 9.741, 5.441], [1.682, 5.838, 10.08], [2.039, 4.202, 7.944], [7.746, 1.691, 8.241], [0.037, 9.856, 12.409], [6.371, 1.012, 7.784], [2.538, 1.208, 9.627], [0.568, 9.525, 6.001], [5.996, 3.997, 12.937], [5.3, 5.009, 9.888], [1.575, 5.984, 11.677], [9.56, 9.828, 8.415], [6.35, 10.081, 10.404], [1.297, 8.131, 5.504], [8.627, 6.216, 10.222], [4.013, 0.599, 9.882], [8.597, 4.931, 5.804], [8.628, 8.131, 12.044], [7.473, 1.99, 9.84], [2.29, 2.933, 11.972], [0.085, 3.268, 6.416], [5.986, 6.352, 14.041], [5.716, 5.932, 11.208], [8.351, 9.051, 7.66], [9.152, 0.88, 8.245], [5.559, 10.349, 7.037], [3.731, 2.631, 12.715], [0.039, 6.303, 12.073], [2.138, 6.81, 7.679], [1.42, 0.291, 10.366], [9.58, 9.369, 9.957], [6.01, 1.586, 12.055], [1.909, 4.481, 12.294], [9.245, 4.48, 8.388], [2.243, 1.184, 8.07], [7.773, 6.522, 7.755], [8.976, 6.573, 11.745], [3.494, 8.546, 12.339], [9.147, 3.828, 6.879], [1.614, 5.299, 5.621], [5.176, 2.975, 12.026], [8.038, 7.598, 5.418], [1.598, 0.23, 5.668], [6.657, 4.666, 9.015], [1.607, 3.85, 6.426], [4.051, 5.562, 8.938], [10.165, 6.702, 6.784], [6.602, 9.758, 5.897], [7.038, 0.914, 10.985], [1.216, 6.734, 6.344], [1.305, 1.763, 12.553], [4.383, 8.641, 13.641], [4.886, 9.716, 9.825], [2.69, 1.112, 6.501], [6.366, 5.584, 12.727], [2.536, 7.161, 12.275], [9.22, 9.538, 11.524], [4.166, 8.648, 10.819], [1.318, 0.217, 11.985], [8.066, 5.465, 8.935], [4.895, 3.572, 10.552], [8.307, 0.343, 11.789], [8.619, 6.443, 6.382], [5.19, 9.317, 8.269], [2.451, 5.576, 8.692], [8.099, 9.102, 6.048], [5.51, 3.903, 22.764], [4.04, 7.404, 24.152], [2.745, 2.156, 24.527], [6.872, 5.644, 20.883], [5.187, 9.153, 24.577], [1.679, 7.456, 18.898], [9.369, 2.325, 20.332], [8.04, 3.905, 22.575], [8.715, 3.801, 16.065], [6.627, 5.653, 23.055], [1.376, 2.156, 23.052], [1.613, 2.102, 20.915], [6.884, 9.184, 20.873], [1.593, 5.728, 20.892], [1.377, 9.155, 23.05], [0.465, 5.796, 19.184], [10.438, 2.153, 24.578], [3.112, 0.385, 20.428], [6.931, 7.426, 18.952], [2.746, 9.158, 24.524], [2.744, 5.659, 24.526], [4.04, 0.403, 24.154], [7.982, 3.863, 20.502], [9.353, 5.426, 20.3], [3.04, 3.903, 20.38], [5.638, 1.871, 16.832], [6.925, 3.807, 18.827], [8.008, 8.543, 16.179], [5.624, 9.137, 19.222], [2.79, 7.405, 22.567], [1.642, 9.142, 20.92], [5.185, 5.652, 24.577], [4.424, 0.274, 18.824], [7.995, 5.656, 24.531], [4.108, 2.153, 20.509], [5.455, 2.155, 18.746], [0.26, 3.906, 22.765], [9.388, 9.174, 20.753], [0.261, 7.406, 22.764], [10.439, 9.155, 24.577], [9.291, 7.405, 24.157], [1.678, 0.354, 18.942], [10.223, 6.967, 14.909], [5.57, 5.656, 18.908], [9.684, 0.321, 18.812], [0.34, 9.157, 19.372], [4.039, 3.902, 24.155], [8.04, 0.405, 22.573], [9.714, 7.49, 18.899], [7.997, 2.157, 24.532], [8.042, 7.404, 22.573], [0.498, 2.012, 19.219], [1.441, 3.904, 19.024], [6.628, 2.155, 23.057], [4.209, 9.129, 20.729], [6.884, 2.103, 20.925], [4.111, 5.654, 20.542], [2.79, 0.405, 22.568], [5.512, 0.405, 22.765], [9.293, 0.403, 24.156], [0.262, 0.405, 22.761], [1.376, 5.656, 23.051], [3.085, 7.405, 20.409], [5.187, 2.154, 24.582], [6.628, 9.154, 23.055], [8.226, 0.434, 20.414], [5.514, 7.404, 22.764], [9.29, 3.904, 24.159], [7.996, 9.157, 24.53], [8.254, 7.361, 20.401], [2.788, 3.905, 22.571], [10.438, 5.655, 24.58], [7.732, 6.119, 15.896], [10.036, 5.044, 17.342], [1.597, 8.105, 15.651], [7.239, 10.335, 15.112], [9.607, 3.892, 16.946], [4.954, 0.47, 14.848], [7.052, 9.293, 15.875], [1.148, 3.411, 15.047], [4.381, 7.152, 15.626], [8.058, 1.361, 16.825], [4.407, 7.502, 18.781], [0.648, 7.551, 15.279], [8.02, 5.649, 12.656], [4.314, 3.913, 18.739], [6.969, 0.393, 18.858], [1.937, 4.231, 15.224], [5.718, 5.783, 17.004], [2.713, 5.08, 15.402], [5.833, 9.102, 16.347], [10.065, 2.788, 17.462]]}, "structure_after_r2SCAN": {"cell_angstrom": [10.5, 10.5, 30.0], "elements": "O O O O O O O O O Si O O Si Si O Si Si Si O O O O O O O Si O O O O O Si O O O O O O O O O O Si Si Si O Si O O O Si O O O Si Si O O Si Si Si O Si O Si Si O O Si O Si Si O Hf O O O O O O O Hf Hf O O O Hf Hf O Hf O O O Hf Hf O Hf O O O Hf O O O O O O Hf O O O O Hf O O Hf O Hf Hf O O O O Hf O Hf O O O O O Hf O Hf Hf O Hf Hf O Hf O Hf O O Sr O O O C Sr C O Sr Sr O C O O O C O O O O", "tags": "10010001001010111010110111011000110111100011001000000010111011111011000022212112122111212112221111111212121121222111112212211211122222122122212211111111111111111111", "positions_angstrom": [[2.364, 2.647, 10.347], [7.977, 2.748, 7.045], [0.426, 9.484, 7.628], [2.586, 9.905, 12.468], [2.584, 2.646, 5.918], [4.185, 0.449, 6.379], [9.515, 9.741, 5.441], [1.608, 5.762, 10.033], [2.039, 4.202, 7.944], [7.746, 1.691, 8.241], [0.022, 9.827, 12.404], [6.371, 1.012, 7.784], [2.512, 1.193, 9.628], [0.568, 9.525, 6.001], [5.783, 4.188, 12.982], [5.297, 5.015, 9.871], [1.514, 5.915, 11.624], [9.56, 9.828, 8.415], [6.315, 10.15, 10.434], [1.297, 8.131, 5.504], [8.676, 6.299, 10.136], [3.982, 0.585, 9.884], [8.597, 4.931, 5.804], [8.614, 8.092, 12.037], [7.499, 2.002, 9.83], [2.267, 2.903, 11.95], [0.085, 3.268, 6.416], [6.226, 6.652, 13.804], [5.734, 5.999, 11.111], [8.351, 9.051, 7.66], [9.152, 0.88, 8.245], [5.559, 10.349, 7.037], [3.702, 2.597, 12.665], [0.005, 6.25, 12.045], [2.138, 6.81, 7.679], [1.374, 0.281, 10.34], [9.56, 9.356, 9.954], [6.121, 1.754, 12.068], [1.882, 4.446, 12.267], [9.245, 4.48, 8.388], [2.243, 1.184, 8.07], [7.773, 6.522, 7.755], [8.967, 6.542, 11.69], [3.416, 8.476, 12.273], [9.147, 3.828, 6.879], [1.614, 5.299, 5.621], [5.15, 3.04, 12.066], [8.038, 7.598, 5.418], [1.598, 0.23, 5.668], [6.657, 4.666, 9.015], [1.607, 3.85, 6.426], [4.051, 5.562, 8.938], [10.165, 6.702, 6.784], [6.602, 9.758, 5.897], [7.044, 0.966, 11.009], [1.216, 6.734, 6.344], [1.275, 1.738, 12.542], [4.116, 8.381, 13.679], [4.879, 9.724, 9.832], [2.69, 1.112, 6.501], [6.395, 5.665, 12.614], [2.45, 7.126, 12.132], [9.193, 9.508, 11.524], [4.18, 8.628, 10.804], [1.295, 0.199, 11.961], [8.066, 5.465, 8.935], [4.88, 3.605, 10.567], [8.31, 0.337, 11.79], [8.619, 6.443, 6.382], [5.19, 9.317, 8.269], [2.451, 5.576, 8.692], [8.099, 9.102, 6.048], [5.58, 3.367, 21.824], [4.11, 6.868, 23.211], [2.814, 1.621, 23.586], [6.99, 5.119, 19.96], [5.257, 8.617, 23.637], [1.802, 6.922, 17.91], [9.483, 1.796, 19.395], [8.11, 3.369, 21.634], [8.826, 3.446, 15.071], [6.696, 5.117, 22.115], [1.446, 1.62, 22.111], [1.669, 1.56, 19.945], [6.998, 8.647, 19.922], [1.666, 5.204, 19.94], [1.447, 8.619, 22.109], [0.583, 5.28, 18.205], [10.508, 1.617, 23.638], [3.165, -0.157, 19.488], [7.083, 6.885, 18.026], [2.815, 8.622, 23.584], [2.814, 5.123, 23.585], [4.11, -0.133, 23.214], [8.167, 3.345, 19.594], [9.466, 4.924, 19.325], [3.094, 3.378, 19.496], [5.651, 1.549, 16.145], [7.072, 3.279, 17.971], [8.047, 8.587, 15.592], [5.742, 8.608, 18.258], [2.86, 6.869, 21.627], [1.723, 8.616, 19.96], [5.255, 5.117, 23.636], [4.481, -0.233, 17.87], [8.064, 5.12, 23.59], [4.176, 1.596, 19.665], [5.624, 1.632, 18.08], [0.33, 3.37, 21.825], [9.502, 8.633, 19.812], [0.331, 6.87, 21.824], [10.508, 8.619, 23.637], [9.361, 6.869, 23.217], [1.78, -0.162, 17.95], [10.392, 7.281, 14.658], [5.705, 5.059, 18.132], [9.79, -0.2, 17.905], [0.431, 8.645, 18.413], [4.109, 3.366, 23.215], [8.11, -0.131, 21.632], [9.806, 6.981, 17.906], [8.066, 1.621, 23.591], [8.111, 6.868, 21.632], [0.575, 1.492, 18.223], [1.556, 3.386, 18.066], [6.697, 1.619, 22.116], [4.287, 8.607, 19.764], [6.971, 1.582, 19.978], [4.183, 5.132, 19.708], [2.86, -0.131, 21.628], [5.582, -0.131, 21.824], [9.363, -0.132, 23.215], [0.331, -0.131, 21.82], [1.445, 5.12, 22.111], [3.177, 6.873, 19.484], [5.257, 1.618, 23.641], [6.698, 8.618, 22.114], [8.337, -0.096, 19.467], [5.584, 6.868, 21.823], [9.36, 3.368, 23.218], [8.066, 8.621, 23.589], [8.379, 6.849, 19.485], [2.857, 3.369, 21.63], [10.507, 5.119, 23.639], [7.98, 6.087, 15.58], [10.175, 4.579, 16.4], [1.512, 8.803, 15.305], [6.626, 9.884, 14.473], [9.693, 3.451, 15.967], [4.28, -0.126, 15.187], [6.88, 8.982, 15.336], [2.354, 2.088, 15.521], [4.378, 6.605, 15.302], [7.929, 1.097, 15.666], [4.523, 6.913, 17.884], [0.69, 8.055, 14.966], [8.035, 5.487, 12.464], [4.438, 3.38, 17.96], [7.057, -0.1, 17.951], [2.724, 3.193, 15.557], [5.95, 5.165, 16.249], [3.056, 4.315, 15.509], [5.848, 8.533, 16.067], [10.08, 2.326, 16.504]]}, "run_times": ["melt and quench of 2 cells with the learned potential PET-MAD, 64 runs (164 atoms): 3,120 to 6,365 s each on 4 vCPUs (AMD EPYC, Intel Xeon).", "r²SCAN relaxation, 126 runs (164 atoms): 110 to 1,113 s each on 16 vCPUs (AMD EPYC, Intel Xeon).", "HSE06 single point, 4 runs (164 atoms): 417 to 576 s each on 16 vCPUs (AMD EPYC)."]}